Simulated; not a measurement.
{"formula": "Fe3Co4Ir", "space_group": "P4/mmm", "property": "relaxed structure and formation energy", "method": {"name": "r²SCAN", "program": "dft", "known_error": "On magnetic metals in our tests, it missed measured formation enthalpies by 0.08 eV per atom and volumes by 2% on average. Its competing phases and elements may have used any of our builds. Put on one zero, their energies agreed within 0.13 meV per atom in nine of ten, but about one magnetic run in fifty ended in another state."}, "notes": ["A learned potential took the relaxation's first steps, and DFT finished it. No distortion of lower symmetry was looked for, except any that an order of spins or orbitals brings, so the crystal may be unstable against one.", "The values with spin–orbit coupling rest on a further run, with no atom moved and the spins started along c. All the others leave it out.", "The hull is built from a list of measured and predicted phases of these elements, in the same method. Most of those were relaxed by a learned potential and then loosely by DFT, which in a few left the potential's cell as it was.", "In our tests the cohesive energies of 22 transition metals missed by 0.4 eV per atom on average, and a compound carries its elements' errors in proportion.", "The states at the Fermi level are averaged over about 0.1 eV.", "A label such as Fe1 counts that element's sites, in the structure's order.", "The formation energy is relative to ferromagnetic bcc Fe, ferromagnetic fcc Co (lower in r²SCAN than its usual form) and fcc Ir.", "Our list of phases has no other structure of this formula, so none was compared.", "r²SCAN puts the magnetic metals Cr, Fe and Co too low in energy beside many of their compounds, so one that has been made can seem unstable, most of all where that element is among its competing phases. In our tests, the formation energies of CoSb, Co₂P, Zr₂Co, HfCo₂, FeGe, FeSi and Cr₃Si lay about 0.1 to 0.2 eV per atom above measured ones, but those of Pt's alloys with Cr or Fe (CrPt₃, FePt, FePt₃ and Fe₃Pt) lay about as far below.", "The magnetic orders were compared without spin–orbit coupling, which is strong on Ir, and can change which is lowest.", "r²SCAN can give a metal moments that are too large, or that the real one lacks, and can choose the wrong order."], "structure": {"cell": {"a": 4.011, "c": 5.885}, "sites": [["Fe", "1a", 0, 0, 0], ["Fe", "1b", 0, 0, 0.5], ["Fe", "1c", 0.5, 0.5, 0], ["Co", "4i", 0, 0.5, 0.2388], ["Ir", "1d", 0.5, 0.5, 0.5]], "relaxed_in": "r²SCAN", "before_relaxation": {"source": "a calculated one from the Alexandria database", "space_group": "P4/mmm", "cell": {"a": 3.981, "c": 6.027}, "sites": [["Fe", "1a", 0, 0, 0], ["Fe", "1b", 0, 0, 0.5], ["Fe", "1c", 0.5, 0.5, 0], ["Co", "4i", 0, 0.5, 0.2331], ["Ir", "1d", 0.5, 0.5, 0.5]]}}, "values": {"formation_energy_eV_per_atom": -0.142, "energy_above_hull_meV_per_atom": 26, "cohesive_energy_eV_per_atom": 5.14, "band_gap_eV": 0.0, "states_at_fermi_level_per_eV_per_atom": 0.66, "unenhanced_sommerfeld_coefficient_mJ_per_K2_per_mol_of_atoms": 1.56, "density_g_per_cm3": 10.44, "volume_Å3_per_atom": 11.84, "magnetic_order": "ferromagnetic", "kind_of_order_is_decided_in_this_method": true, "net_moment_μB_per_formula_unit": 17.46, "formation_energy_with_spin_orbit_eV_per_atom": -0.143, "band_gap_with_spin_orbit_eV": 0.0, "states_at_fermi_level_with_spin_orbit_per_eV_per_atom": 0.63, "dimensions_of_bonding": 3, "is_polar": false, "nearest_neighbours_Å": {"Fe–Co": 2.45, "Co–Ir": 2.53}, "neighbours": {"Fe1": "8 Co at 2.45 Å and 4 Fe at 2.84 Å", "Fe2": "8 Co at 2.53 Å and 4 Ir at 2.84 Å", "Fe3": "8 Co at 2.45 Å, 4 Fe at 2.84 Å and 2 Ir at 2.94 Å", "Co": "6 Fe (4 at 2.45 and 2 at 2.53 Å), 2 Ir at 2.53 Å and 5 Co (1 at 2.81 and 4 at 2.84 Å)", "Ir": "8 Co at 2.53 Å and 6 Fe (4 at 2.84 and 2 at 2.94 Å)"}, "lowest_mixture_of_other_formulas": [{"formula": "Fe3Co4", "space_group": "I4/mmm", "share_of_atoms": 0.833, "formation_energy_eV_per_atom": -0.189, "structure_is_from": "Alexandria"}, {"formula": "FeIr7", "space_group": "Fm-3m", "share_of_atoms": 0.143, "formation_energy_eV_per_atom": -0.071, "structure_is_from": "Alexandria"}, {"formula": "Co", "share_of_atoms": 0.024}], "energy_above_that_mixture_meV_per_atom": 26}, "run_times": {"relaxation_and_ground_state": ["The learned potential PET-OMat, first guess at the structure, which DFT may not use (8 atoms): 12 s on 4 vCPUs (AMD EPYC).", "r²SCAN single point, 15 runs: from 7 s (8 atoms, 96 k-points, spin-polarised) to 35 s (16 atoms, 256 k-points, spin-polarised, light settings) on 4 vCPUs (AMD EPYC), summing to 4.5 min.", "r²SCAN single point, 8 runs (16 atoms, spin-polarised): from 11 s (250 k-points, light settings) to 32 s (245 k-points, light settings) on 16 vCPUs (AMD EPYC), summing to 2.4 min.", "r²SCAN relaxation, 4 runs (spin-polarised): from 12 s (8 atoms, 392 k-points, 6 steps) to 58 s (16 atoms, 200 k-points, 4 steps) on 16 vCPUs, summing to 2.2 min.", "r²SCAN single point (8 atoms, 490 k-points, spin-polarised, light settings): 4.9 min on 4 vCPUs (AMD EPYC).", "r²SCAN single point with band energies (8 atoms, 864 k-points, bands at 205 k-points, spin-polarised): 16 s on 16 vCPUs (Intel Xeon).", "r²SCAN single point with density of states (8 atoms, 245 k-points, 1,960-point k-mesh for the density of states, spin-polarised): 7 s on 16 vCPUs (AMD EPYC).", "r²SCAN+SOC single point with density of states (8 atoms, 245 k-points, 1,960-point k-mesh for the density of states): 25 s on 16 vCPUs (AMD EPYC).", "Together these used 2.1 vCPU-hours."]}}